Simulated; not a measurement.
{"step": "SiCl3I* → SiCl3* + I*", "face": "tetragonal MoSi₂(112)", "about": "Part of a network of reactions for the thermal atomic layer deposition of MoSi2 on itself. The slab was cut from the crystal at rev-vdW-DF2's lattice (a = 3.215, c = 7.867 Å), and is 8.3 Å thick, with its lowest 57% of atoms held and Si outermost. In rev-vdW-DF2 it had the lowest surface energy of 19 endings of 9 low-index faces that aren't polar, each in its smallest cell, at chemical potentials midway between those of the film's equilibria with its two neighbouring solids. In rev-vdW-DF2's tests of this slab with Cl, CO and an adatom, a finer k-mesh than the energies' moved an energy of adsorption by up to 0.02 eV (1.8%), a wider cell (where the site was the same) by 0.03 eV (2.3%), and more held layers by 0.09 eV (7.4%), where the percentages are of those energies' mean size. Its outer atoms shift off their symmetric places, in patterns that lie within 0.02 eV a cell of one another. The film is taken to be this form of the crystal, though it may grow in another, or be amorphous.", "method": "Plane-wave PAW DFT in our DFT code. rev-vdW-DF2 made the structures and vibrations, from starts that learned potentials proposed, and r²SCAN+rVV10, optB88-vdW and RPBE are single points on those structures. optB88-vdW is close kin to rev-vdW-DF2, so their agreement shows little, and RPBE has no dispersion, so it binds large fragments too weakly. A star marks what is adsorbed. Each fragment is alone in its cell on a clean face, where a film that grows is crowded and rough. Energies are electronic, with no zero-point energy unless they say so. The slab is Mo24Si60, with its lowest 48 atoms held, in a cell of 1.24 nm² by 27.5 Å, with a dipole correction. Its k-mesh is 2×2 shifted for structures and 3×3 for energies, which are extrapolated from a Gaussian smearing of 0.2 eV. Each energy had a search for lower electronic states. rev-vdW-DF2's also tested for a magnet, and the other methods have spin only where it found one. Wavenumbers are with the slab held still, so by the reduced mass the stretch of a bond to one of its atoms is too low, by up to about half where that atom is much the lighter. Reactants and products are each at their lowest found, and apart, from runs that aren't among those timed here. For a metal complex that any cycle doses, a whole silane, H2, O2, O3 and N2O, that is only among the forms in which it lands from the gas. Free molecules and solids were relaxed in rev-vdW-DF2 too, in cells and meshes of their own, and each method has one cutoff for them and the slab. Atoms count as bonded within 1.22 times the sum of their covalent radii plus 0.1 Å, and hollows of different stacking aren't told apart.", "search": "The learned potential PET-MAD began 18 scans and 40 guesses with the bonds half made, and refined the lowest, which it also tried at 24 other places. Another learned potential climbed from 32 copies of the lowest tops. DFT tried 4 of the lowest paths, and a lower one may exist. Moves between sites and conformers are taken to be faster than the step. One calculator jumped between all these structures, which is the likely cause of any warning on its trajectory's energy.", "known_errors": ["Against 15 barriers of small molecules on Ru, Rh, Ir and NiAl, derived from measurements (three are those of functionals that match molecular beams, one of them RPBE), the mean absolute error was 0.41 eV (46% of the mean size) in rev-vdW-DF2, 0.50 (55%) in r²SCAN+rVV10, 0.35 (39%) in optB88-vdW and 0.16 (18%) in RPBE. On average rev-vdW-DF2 put the 7 from the gas 0.56 eV (77%) too low, the 5 splittings on the surface 0.29 eV (31%) too low and the 3 recombinations 0.28 eV (22%) too high. In rev-vdW-DF2, 29 differences between them of over 0.2 eV (0.87 on average) were 58% off, and 86% had the right sign. So rev-vdW-DF2 missed our pass mark (0.2 eV and 25%, with differences under 50% off and 85% right in sign). RPBE met it. Trends between faces are barely tested. No measured case had a halogen, a precursor or a large ligand, or was on Mo or a silicide.", "A random 162 steps were searched again on PET-MAD alone, about three times as hard and from another seed. In rev-vdW-DF2 its top was over 0.1 eV lower (about 14% of a typical barrier) in 24, and that much higher in 11. Only 10 of the lower ones were converged saddles that lead to the products, and those were at most 0.5 eV lower.", "As a test of the program alone, VASP made r²SCAN+rVV10 single points on the same structures for 1099 steps of smaller fragments without spin. Its barriers differed from our DFT code's by a mean 0.004 eV (0.6% of their mean size), and by at most 0.03."], "outcome": "The top is a saddle that was converged on DFT's forces, with a negative curvature along its mode. DFT relaxations from its two sides gave the structures before and after it. Those could stop at 0.05 eV/Å, so either may be a shelf and no true minimum.", "top_above_the_reactants_eV": {"rev-vdW-DF2": 0.38, "r²SCAN+rVV10": 0.5, "optB88-vdW": 0.38, "RPBE": 0.62, "range": "0.24 eV, 51% of their mean size (0.12 eV without RPBE)"}, "top_above_the_free_molecule_eV": {"rev-vdW-DF2": -0.14, "r²SCAN+rVV10": -0.04, "optB88-vdW": -0.25, "RPBE": 0.85, "range": "1.10 eV, 344% of their mean size (0.21 eV without RPBE)", "signs": "differ, but only by RPBE's"}, "reaction_energy_eV": {"rev-vdW-DF2": -1.58, "r²SCAN+rVV10": -1.7, "optB88-vdW": -1.6, "RPBE": -1.53, "range": "0.17 eV, 11% of their mean size (0.12 eV without RPBE)", "signs": "agree"}, "rates": {"about": "By transition-state theory, at kT/h over the highest in free energy of the top and the two sides, with no tunnelling, diffusion or count of equivalent paths. Where two fragments meet, a constant is per site, and is to be multiplied by both coverages. The adsorbate's atoms vibrate harmonically on a rigid slab, with imaginary modes and those under 50 cm⁻¹ raised to that, which understates the entropy of what is loosely bound.", "°C": [200, 300, 400], "forward": {"rev-vdW-DF2_zero_point_change_to_the_top_eV": -0.02, "rev-vdW-DF2_prefactor_over_the_top_at_300_°C_per_s": "2.4e+12", "log10_rate_constant_per_s": {"rev-vdW-DF2": [8.5, 9.2, 9.7], "r²SCAN+rVV10": [7.2, 8.2, 8.8], "optB88-vdW": [8.5, 9.2, 9.7], "RPBE": [5.9, 7.1, 7.9], "range": [2.6, 2.1, 1.8], "range_without_RPBE": [1.3, 1.0, 0.9]}}, "backward": {"rev-vdW-DF2_zero_point_change_to_the_top_eV": -0.01, "rev-vdW-DF2_prefactor_over_the_top_at_300_°C_per_s": "2.5e+12", "log10_rate_constant_per_s": {"rev-vdW-DF2": [-8.4, -4.7, -2.2], "r²SCAN+rVV10": [-11.0, -6.9, -4.0], "optB88-vdW": [-8.5, -4.9, -2.3], "RPBE": [-10.5, -6.5, -3.6], "range": [2.6, 2.2, 1.8], "range_without_RPBE": [2.6, 2.2, 1.8]}}, "from_the_gas": {"about": "Of an ideal gas that is trapped at every collision, and then either leaves or takes this step, on 15 sites a nm².", "collisions_per_site_and_s_at_10_Pa": [5000.0, 4500.0, 4200.0], "log10_chance_per_collision": {"rev-vdW-DF2": [-3.3, -3.3, -3.4], "r²SCAN+rVV10": [-4.4, -4.3, -4.2], "optB88-vdW": [-2.1, -2.4, -2.5], "RPBE": [-13.8, -12.1, -10.8], "range": [11.7, 9.7, 8.3], "range_without_RPBE": [2.3, 1.9, 1.7]}}}, "in_rev-vdW-DF2": {"apart": {"SiCl3I*": "no bond to the slab", "SiCl3*": "Si to 1 Si", "I*": "I to 1 Si"}, "along_the_path": {"before": {"eV_against_the_top_on_the_structures_mesh": -0.37, "parting_Si2–I5_Å": 2.44, "bonded": "no bond to the slab"}, "top": {"eV_against_the_top_on_the_structures_mesh": 0.0, "parting_Si2–I5_Å": 2.55, "bonded": "Si to 1 Si"}, "after": {"eV_against_the_top_on_the_structures_mesh": -1.82, "parting_Si2–I5_Å": 5.32, "bonded": "Si to 1 Si; I to 1 Si"}}, "at_the_top": {"bonds_to_the_slab_Å": {"Si2–Si(s)": [2.89]}, "own_bonds_Å": {"Cl1–Si2": 2.08, "Si2–Cl3": 2.09, "Si2–Cl4": 2.1, "Si2–I5": 2.55}, "bader_charge_e": -0.26, "bader_charges_e": {"Cl1": -0.73, "Si2": 2.26, "Cl3": -0.72, "Cl4": -0.73, "I5": -0.35}, "work_function_eV": {"clean": 4.58, "with_it": 5.36}, "largest_move_of_a_slab_atom_Å": 0.17, "wavenumbers_cm-1": "86i 13 21 26 40 56 88 116 136 150 199 263 434 474 517", "structure_Å": "Cl1 0.00 0.00 2.93; Si2 1.04 1.80 3.05; Cl3 1.23 1.98 5.12; Cl4 3.07 1.58 2.57; I5 -0.25 3.96 2.71; Si(s) 0.80 1.73 0.16"}}, "notes": ["SiCl3I* is taken as it lands from the gas, with no full bond from its Si to the slab. A form with one may be much lower, and may be the one in which it lands on another face.", "In RPBE the reactant lies above the free molecule at this structure, so that method's rates here mean little."], "run_times": ["a search for a fragment's poses with the learned potential PET-MAD (89 atoms): 476 s on 16 vCPUs (AMD EPYC).", "a search for a step's saddles with the learned potential PET-MAD (89 atoms): 688 s on 16 vCPUs (AMD EPYC).", "rev-vdW-DF2 search for a saddle and its ends in our DFT code, with the learned potential PET-MAD choosing the steps, 2 runs (89 atoms): 484 to 943 s each on 16 vCPUs (AMD EPYC).", "rev-vdW-DF2 relaxation of a slab in our DFT code (84 atoms): 23 s on 16 vCPUs (AMD EPYC).", "rev-vdW-DF2 single point on a slab in our DFT code, with a search for lower electronic states, 3 runs (84 to 89 atoms): 18 to 298 s each on 16 vCPUs (AMD EPYC).", "r²SCAN+rVV10 single point on a slab in our DFT code, with a search for lower electronic states, 2 runs (84 to 89 atoms): 123 to 157 s each on 16 vCPUs (AMD EPYC).", "optB88-vdW single point on a slab in our DFT code, with a search for lower electronic states, 2 runs (84 to 89 atoms): 34 to 51 s each on 16 vCPUs (AMD EPYC).", "RPBE single point on a slab in our DFT code, with a search for lower electronic states, 2 runs (84 to 89 atoms): 23 to 143 s each on 16 vCPUs (AMD EPYC, Intel Xeon).", "searches for saddles and their ends with a learned potential, and not DFT (89 atoms): 11 s on one shared H100.", "rev-vdW-DF2 force constants of an adsorbate by finite differences in our DFT code (89 atoms): 532 s on 16 vCPUs (AMD EPYC)."]}